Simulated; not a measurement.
{"subject": "A step of wet etching: the Si–Si bond of SiH(OSiH₃)₂–SiH₃, attacked in water by HO₂⁻, as an oxidant, with 3 further water molecules", "context": "The cluster is a free molecule that stands for one site of silicon's native oxide, with no lattice to hold it. The etchant is met in the SC-1 clean. Clusters and etchants are crossed systematically, so this needn't be a workable etch, and one step's rate isn't a film's etch rate.", "cluster_smiles": "[SiH3]O[SiH:1](O[SiH3])[SiH3:2]", "etchant_smiles": "[O-:3][OH:4]", "numbered_atoms": "1 is the centre, 2 leaves it, and 3 or an atom like it attacks, and parts from 4. Protons on N, O, S and halogens are free to move, so the names are of the starting forms.", "total_charge": -1, "method": {"search": "A learned potential (OrbMol-v2), with a correction for the solvent that we fitted to DFT, searched at random for the complexes, intermediates and saddles, with protons passing directly or by way of the other molecules. It kept only paths on which the named etchant breaks the named bond, though a water may bind the centre too, and which leave the cluster's other bonds whole. So an attack by another of the molecules, on another bond or on a capping group may be faster. Most of that search ran on a quicker network that we taught to copy the potential, which then refined the lowest. All structures are closed shells, so no path by way of radicals, or of the solid's own electrons and holes, was searched.", "structures_and_vibrations": "B3LYP-D4 in PySCF, in a C-PCM continuum of water with SMD's radii (but at least 2 Å for metals), then converged the lowest candidates, followed each saddle downhill to both its ends by relaxations in short steps, and gave the vibrations, by differences of its forces. Its basis is def2-SVP on H to F, and def2-TZVP on heavier atoms without the main groups' f functions, with diffuse functions on N, chalcogens and halogens. Every structure, vibration and energy here is from DFT or beyond. ", "energies": "Final energies are single points by PySCF, in the def2-TZVPD basis with density fitting, in SMD's continuum of water at 25 °C, with SMD18's radii for Br and I and at least 2 Å for each metal. Elements past Kr have def2's scalar-relativistic core potentials, and there is no other relativity, no spin–orbit coupling and no counterpoise correction. The second continuum is C-PCM, with 1.2 times the van der Waals radii (1.32 Å for H, and at least 2.4 Å for metals) and no surface tensions. The values in a vacuum are on the same structures. There most ions with two or more negative charges don't bind their last electrons, which only the basis holds in. CCSD(T) is a composite estimate of its basis limit in a vacuum, with ωB97M-V's solvation energy added: Hartree–Fock in quadruple zeta, MP2's correlation extrapolated from triple and quadruple zeta (both by PySCF), and Psi4's DLPNO-CCSD(T) less its local MP2 in triple zeta, with its normal cut-offs, but for a tight one on pairs and looser ones on triples. The bases are jun-cc-pV(n+d)Z for H, B to F and Al to Cl, cc-pwCVnZ for the d block, and aug-cc-pwCVnZ less its highest diffuse shell for the heavier p block, with core potentials from Cu on. The d block's outer cores and the heavier p block's d shells are correlated, and other cores are frozen. On 14 small reactions of ours, the local approximation was 0.014 eV (0.6% of their mean size) from canonical CCSD(T) on average, and at most 0.04 eV (3%), and bound every complex a little too weakly.", "charges_and_bond_orders": "Charges, Wiberg's bond orders (both in intrinsic atomic orbitals) and frontier levels are ωB97M-V's in SMD. Atoms are numbered by their lines in that point's own structure, and angles are in degrees.", "free_energies": "A free energy adds to each method's energy the zero-point and thermal terms of a rigid rotor and harmonic oscillator, with Grimme's free-rotor entropy for soft modes, at 1 mol/L. Each state is the lowest arrangement that was found for it, with no symmetry number or entropy of conformers, so values are for one bond. Changes of conformer and of hydrogen bonds, the moves of protons away from an intermediate's centre or within the reactants' and products' complexes, and a metal's uptake of water are all taken to be fast.", "barriers_and_rates": "The barrier is the largest rise in free energy along the path, from the separate reactants, their complex, or any intermediate that is reached before that rise's top. B3LYP-D4, with estimated thermal terms, judges which minima off the path are so reached. But where such a minimum seemed deep enough to raise the barrier, and its way in lay within about 30 kJ/mol of that top, ωB97M-V at 25 °C settles it for all methods. Every method's barrier is along the path that is lowest by ωB97M-V, which needn't be its own lowest. Rates are Eyring's, with no tunnelling or recrossing. The continuum is that of pure water at 25 °C at every temperature, which is a rough stand-in for a hot or concentrated bath, and its own entropy is counted in the energy. Bringing molecules together costs a gas's entropy here, so a barrier from the separate reactants probably grows too fast with temperature, by roughly 15 kJ/mol in 100 K, and these rates give no reliable activation energy."}, "known_errors": "These calculations missed their check against measurements, in every method. On 31 measured rates of molecules in water, ωB97M-V's barriers are 13 kJ/mol (17%) off on average, which is over a hundredfold in rate. It orders 49 of 53 clearly different pairs of molecules' rates rightly, but its differences are about as far off as the measured ones are large. Against 19 etch rates of Si, Ge and their compounds, each taken as one site's barrier, it's 27 kJ/mol (30%) off, and orders only 16 of 21 clear pairs rightly, so it doesn't predict selectivities. Its 22 activation energies are 30 kJ/mol (51%) too low on average. No molecule tested an oxidation, fluoride's attack on Si, or any bond of Si or Ge but Si–O, and nothing tested HfO₂, ZrO₂, a low-k film or any III–V compound but AlN. For Si–Si and Si–H bonds, ωB97M-V's barriers are 4 kJ/mol (5%) off on average against five etch rates of silicon, in baths with no oxidant. In our oxidations by peroxides, ωB97M-V is on average 14 kJ/mol (about 12% of the barrier) above CCSD(T) at 100 highest saddles whose O–O is over 1.7 Å, by up to 49, but on average level with it at 292 shorter ones. So a barrier with a long O–O is probably too high, and its choice between two mechanisms with unlike O–O lengths is unreliable. The products' complex is the lowest oxidised form that was found, which may lie further steps beyond the last saddle. In our own tests, three new searches in place of the one, with an earlier and less thorough way of following them up, moved 102 barriers by 4 kJ/mol (6%) on average, 13 of them by over 10, and by at most 26. Converging and vibrating the structures again in a triple-zeta basis on every atom moved 21 smaller cases' barriers by 1.2 kJ/mol (1.4%) on average, and by at most 4. The forces leave out the grid's response. Adding it, on a finer grid, moved 34 structures' free energies by 0.3 kJ/mol on average (0.4% of a typical barrier), and by at most 3.", "separate_reactants": {"about": "The zero of every level is the cluster alone at 1 mol/L, and the etchant together with its waters at 1 mol/L, each in the continuum. The etchant's waters are arranged as in a further search, for forms with fewer hydrogen bonds, whose softer vibrations lower the free energy. ", "cluster": {"centre": "Si3", "centre's_charge": 1.24, "centre's_neighbours": [{"atoms": "Si3–Si4", "group": "SiH₃, which leaves", "length_ang": 2.351, "bond_order": 0.93, "charge": 0.31}, {"atoms": "Si3–O2", "group": "O(Si)", "length_ang": 1.641, "bond_order": 0.73, "charge": -1.01, "hydrogen_bonds_accepted": 0, "angle_from_the_leaving_atom": 110}, {"atoms": "Si3–O5", "group": "O(Si)", "length_ang": 1.641, "bond_order": 0.73, "charge": -1.01, "hydrogen_bonds_accepted": 0, "angle_from_the_leaving_atom": 110}, {"atoms": "Si3–H10", "group": "H", "length_ang": 1.479, "bond_order": 0.88, "charge": -0.18, "angle_from_the_leaving_atom": 114}], "highest_filled_eV": -9.711, "lowest_empty_eV": 0.897}, "etchant_with_its_waters": {"molecules": "HO₂⁻ + 3 H₂O", "highest_filled_eV": -8.871, "imaginary_modes_counted_as_real_per_cm": ["54i"]}}, "mechanism": "oxidation in several steps", "lowest_path_found": [{"point": "held point 1", "what": "No lower saddle was found for this part, in which Si3–O7 forms. In its place this is the structure relaxed with Si3–O8 held apart, from which DFT falls to this part's other end when it's let go. But that descent doesn't close the held bond, and stops with those atoms still 2.80 Å apart.", "force_left_on_that_bond_eV_per_ang": 0.05, "free_energy_at_25_C_kJ_per_mol": {"ωB97M-V": 29.2, "PBE0-D3(BJ)": 36.8, "r²SCAN-D4": 28.4, "LC-ωPBE-D3(BJ)": 35.1, "ωB97M-V in C-PCM": 33.3}, "energy_without_thermal_terms_by_ωB97M-V_kJ_per_mol": -37.7, "centre": "Si3", "centre's_charge": 1.21, "centre's_neighbours": [{"atoms": "Si3–Si6", "group": "SiH₃, which leaves", "length_ang": 2.344, "bond_order": 0.93, "charge": 0.32}, {"atoms": "Si3–O2", "group": "O(Si)", "length_ang": 1.659, "bond_order": 0.7, "charge": -1.01, "hydrogen_bonds_accepted": 0, "angle_from_the_leaving_atom": 108}, {"atoms": "Si3–O4", "group": "O(Si)", "length_ang": 1.657, "bond_order": 0.7, "charge": -1.0, "hydrogen_bonds_accepted": 1, "angle_from_the_leaving_atom": 113}, {"atoms": "Si3–O8", "group": "OH(O)", "length_ang": 3.368, "bond_order": 0, "charge": -0.5, "hydrogen_bonds_accepted": 0, "angle_from_the_leaving_atom": 96}, {"atoms": "Si3–H15", "group": "H", "length_ang": 1.473, "bond_order": 0.89, "charge": -0.17, "angle_from_the_leaving_atom": 117}]}, {"point": "intermediate 1", "what": "an adduct", "molecules": "Si₄H₁₁O₄⁻ + 3 H₂O", "free_energy_at_25_C_kJ_per_mol": {"ωB97M-V": 2.6, "PBE0-D3(BJ)": 7.8, "r²SCAN-D4": -1.4, "LC-ωPBE-D3(BJ)": 14.4, "ωB97M-V in C-PCM": -5.6}, "energy_without_thermal_terms_by_ωB97M-V_kJ_per_mol": -85.4, "centre": "Si3", "centre's_charge": 1.23, "centre's_neighbours": [{"atoms": "Si3–Si6", "group": "SiH₃, which leaves", "length_ang": 2.365, "bond_order": 0.86, "charge": 0.29}, {"atoms": "Si3–O2", "group": "O(Si)", "length_ang": 1.786, "bond_order": 0.49, "charge": -1.04, "hydrogen_bonds_accepted": 0, "angle_from_the_leaving_atom": 87}, {"atoms": "Si3–O4", "group": "O(Si)", "length_ang": 1.706, "bond_order": 0.64, "charge": -1.0, "hydrogen_bonds_accepted": 1, "angle_from_the_leaving_atom": 118}, {"atoms": "Si3–O8", "group": "O(O)", "length_ang": 1.821, "bond_order": 0.51, "charge": -0.54, "hydrogen_bonds_accepted": 1, "angle_from_the_leaving_atom": 86}, {"atoms": "Si3–H15", "group": "H", "length_ang": 1.491, "bond_order": 0.84, "charge": -0.23, "angle_from_the_leaving_atom": 128}]}, {"point": "saddle 1", "what": "Between the two ends of its descents, Si6–O7 forms, Si3–Si6 breaks and O7–O8 breaks.", "unstable_mode_per_cm": "472i", "that_mode_mostly_changes": ["O7–O8", "Si6–O7"], "free_energy_at_25_C_kJ_per_mol": {"ωB97M-V": 37.2, "PBE0-D3(BJ)": 33.1, "r²SCAN-D4": 1.4, "LC-ωPBE-D3(BJ)": 65.5, "ωB97M-V in C-PCM": 32.1}, "energy_without_thermal_terms_by_ωB97M-V_kJ_per_mol": -40.9, "centre": "Si3", "centre's_charge": 1.34, "centre's_neighbours": [{"atoms": "Si3–Si6", "group": "SiH₃(O), which leaves", "length_ang": 2.464, "bond_order": 0.64, "charge": 0.3}, {"atoms": "Si3–O2", "group": "O(Si)", "length_ang": 1.676, "bond_order": 0.66, "charge": -1.01, "hydrogen_bonds_accepted": 0, "angle_from_the_leaving_atom": 113}, {"atoms": "Si3–O4", "group": "O(Si)", "length_ang": 1.75, "bond_order": 0.53, "charge": -1.01, "hydrogen_bonds_accepted": 1, "angle_from_the_leaving_atom": 88}, {"atoms": "Si3–O7", "group": "O(O)(Si)", "length_ang": 1.73, "bond_order": 0.62, "charge": -0.59, "hydrogen_bonds_accepted": 0, "angle_from_the_leaving_atom": 69}, {"atoms": "Si3–H15", "group": "H", "length_ang": 1.485, "bond_order": 0.83, "charge": -0.23, "angle_from_the_leaving_atom": 136}], "other_changing_bonds": [{"atoms": "Si6–O7", "length_ang": 2.444, "bond_order": 0.2}, {"atoms": "O7–O8", "length_ang": 1.657, "bond_order": 0.75}]}, {"point": "the products' complex", "molecules": "Si₃H₇O₃⁻ + SiH₄O + 3 H₂O", "free_energy_at_25_C_kJ_per_mol": {"ωB97M-V": -544.5, "PBE0-D3(BJ)": -520.5, "r²SCAN-D4": -537.2, "LC-ωPBE-D3(BJ)": -530.3, "ωB97M-V in C-PCM": -548.7}, "energy_without_thermal_terms_by_ωB97M-V_kJ_per_mol": -623.0, "centre": "Si3", "centre's_charge": 1.63, "centre's_neighbours": [{"atoms": "Si3–Si6", "group": "SiH₃(O), which leaves", "length_ang": 4.117, "bond_order": 0, "charge": 1.02}, {"atoms": "Si3–O2", "group": "O(Si)", "length_ang": 1.653, "bond_order": 0.69, "charge": -1.02, "hydrogen_bonds_accepted": 0}, {"atoms": "Si3–O4", "group": "O(Si)", "length_ang": 1.655, "bond_order": 0.68, "charge": -1.02, "hydrogen_bonds_accepted": 0}, {"atoms": "Si3–O7", "group": "O", "length_ang": 1.591, "bond_order": 0.93, "charge": -1.02, "hydrogen_bonds_accepted": 3}, {"atoms": "Si3–H15", "group": "H", "length_ang": 1.477, "bond_order": 0.83, "charge": -0.23}]}], "barrier": {"at_25_C_kJ_per_mol": {"ωB97M-V": 37.2, "PBE0-D3(BJ)": 36.8, "r²SCAN-D4": 28.4, "LC-ωPBE-D3(BJ)": 65.5, "ωB97M-V in C-PCM": 37.7}, "range_over_the_methods_kJ_per_mol": 37.1, "that_range_as_percent_of_ωB97M-V's_barrier": 100, "by_ωB97M-V_it_runs": "from the separate reactants to saddle 1", "its_parts_by_ωB97M-V_kJ_per_mol": {"energy_in_a_vacuum": -101.7, "the_continuum": 60.9, "zero_point_energy": 12.6, "thermal_enthalpy": -4.4, "minus_T_times_entropy": 69.9}, "the_same_rise_by_the_structures'_B3LYP-D4_kJ_per_mol": 39.8}, "rates": [{"celsius": 25, "barrier_by_ωB97M-V_kJ_per_mol": 37.2, "log10_of_the_rate_per_second_with_1_mol_per_L_of_etchant": {"ωB97M-V": 6.3, "PBE0-D3(BJ)": 6.4, "r²SCAN-D4": 7.8, "LC-ωPBE-D3(BJ)": 1.3, "ωB97M-V in C-PCM": 6.2}, "log10_of_the_dilute_rate_constant_from_the_separate_reactants_by_ωB97M-V_L_per_mol_s": 6.3}, {"celsius": 80, "barrier_by_ωB97M-V_kJ_per_mol": 49.3, "log10_of_the_rate_per_second_with_1_mol_per_L_of_etchant": {"ωB97M-V": 5.6, "PBE0-D3(BJ)": 5.8, "r²SCAN-D4": 7.1, "LC-ωPBE-D3(BJ)": 1.4, "ωB97M-V in C-PCM": 6.3}}], "no_reactants'_complex": "By ωB97M-V at 25 °C, the lowest that was found lies above both the separate reactants and a saddle or held point that leads on from it, so it's left out, and the path starts from the separate reactants.", "ways_into_side_wells": [{"from": "the reactants' complex", "to": "an adduct", "point": "saddle 2", "what": "Between the two ends of its descents, Si3–O10 forms and H26 moves from O10 to O7.", "unstable_mode_per_cm": "652i", "that_mode_mostly_changes": ["O10–H26", "O7–H26"], "free_energy_at_25_C_kJ_per_mol": {"ωB97M-V": 43.0, "PBE0-D3(BJ)": 46.2, "r²SCAN-D4": 38.9, "LC-ωPBE-D3(BJ)": 48.8, "ωB97M-V in C-PCM": 40.0}, "energy_without_thermal_terms_by_ωB97M-V_kJ_per_mol": -25.8, "centre": "Si3", "centre's_charge": 1.21, "centre's_neighbours": [{"atoms": "Si3–Si6", "group": "SiH₃, which leaves", "length_ang": 2.338, "bond_order": 0.93, "charge": 0.32}, {"atoms": "Si3–O2", "group": "O(Si)", "length_ang": 1.699, "bond_order": 0.63, "charge": -1.03, "hydrogen_bonds_accepted": 0, "angle_from_the_leaving_atom": 102}, {"atoms": "Si3–O4", "group": "O(Si)", "length_ang": 1.661, "bond_order": 0.69, "charge": -1.01, "hydrogen_bonds_accepted": 0, "angle_from_the_leaving_atom": 115}, {"atoms": "Si3–O10", "group": "OH₂", "length_ang": 2.329, "bond_order": 0.2, "charge": -0.81, "hydrogen_bonds_accepted": 1, "angle_from_the_leaving_atom": 78}, {"atoms": "Si3–H15", "group": "H", "length_ang": 1.474, "bond_order": 0.87, "charge": -0.19, "angle_from_the_leaving_atom": 121}], "other_changing_bonds": [{"atoms": "O7–H26", "length_ang": 1.218, "bond_order": 0.42}, {"atoms": "O10–H26", "length_ang": 1.204, "bond_order": 0.44}]}, {"from": "an adduct", "to": "an intermediate with the bond broken and a new group on the centre", "point": "saddle 3", "what": "Between the two ends of its descents, Si3–Si6 breaks.", "unstable_mode_per_cm": "128i", "that_mode_mostly_changes": ["Si3–Si6"], "free_energy_at_25_C_kJ_per_mol": {"ωB97M-V": 30.8, "PBE0-D3(BJ)": 39.8, "r²SCAN-D4": 36.5, "LC-ωPBE-D3(BJ)": 51.8, "ωB97M-V in C-PCM": 21.8}, "energy_without_thermal_terms_by_ωB97M-V_kJ_per_mol": -44.8, "centre": "Si3", "centre's_charge": 1.53, "centre's_neighbours": [{"atoms": "Si3–Si6", "group": "SiH₃, which leaves", "length_ang": 2.982, "bond_order": 0.34, "charge": -0.19}, {"atoms": "Si3–O2", "group": "O(Si)", "length_ang": 1.694, "bond_order": 0.61, "charge": -1.01, "hydrogen_bonds_accepted": 1, "angle_from_the_leaving_atom": 171}, {"atoms": "Si3–O4", "group": "O(Si)", "length_ang": 1.643, "bond_order": 0.71, "charge": -1.01, "hydrogen_bonds_accepted": 0, "angle_from_the_leaving_atom": 88}, {"atoms": "Si3–O9", "group": "OH", "length_ang": 1.67, "bond_order": 0.7, "charge": -0.87, "hydrogen_bonds_accepted": 1, "angle_from_the_leaving_atom": 86}, {"atoms": "Si3–H15", "group": "H", "length_ang": 1.471, "bond_order": 0.82, "charge": -0.2, "angle_from_the_leaving_atom": 71}], "other_imaginary_modes_counted_as_real_per_cm": ["64i"]}, {"from": "the reactants' complex", "to": "an intermediate with the bond whole", "point": "saddle 4", "what": "Between the two ends of its descents, Si6–O7 forms.", "unstable_mode_per_cm": "26i", "that_mode_mostly_changes": ["Si6–O7"], "free_energy_at_25_C_kJ_per_mol": {"ωB97M-V": 47.6, "PBE0-D3(BJ)": 54.5, "r²SCAN-D4": 46.2, "LC-ωPBE-D3(BJ)": 57.4, "ωB97M-V in C-PCM": 43.3}, "energy_without_thermal_terms_by_ωB97M-V_kJ_per_mol": -35.3, "centre": "Si3", "centre's_charge": 1.2, "centre's_neighbours": [{"atoms": "Si3–Si6", "group": "SiH₃(O), which leaves", "length_ang": 2.331, "bond_order": 0.94, "charge": 0.39}, {"atoms": "Si3–O2", "group": "O(Si)", "length_ang": 1.661, "bond_order": 0.7, "charge": -1.0, "hydrogen_bonds_accepted": 1, "angle_from_the_leaving_atom": 112}, {"atoms": "Si3–O4", "group": "O(Si)", "length_ang": 1.646, "bond_order": 0.72, "charge": -1.01, "hydrogen_bonds_accepted": 0, "angle_from_the_leaving_atom": 111}, {"atoms": "Si3–H15", "group": "H", "length_ang": 1.49, "bond_order": 0.85, "charge": -0.21, "angle_from_the_leaving_atom": 114}], "other_changing_bonds": [{"atoms": "Si6–O7", "length_ang": 2.439, "bond_order": 0.13}]}, {"from": "intermediate 1", "to": "an intermediate with the bond whole", "point": "saddle 5", "what": "Between the two ends of its descents, Si6–O8 forms and Si3–O8 breaks.", "unstable_mode_per_cm": "42i", "that_mode_mostly_changes": ["Si6–O8"], "free_energy_at_25_C_kJ_per_mol": {"ωB97M-V": 44.1, "PBE0-D3(BJ)": 49.8, "r²SCAN-D4": 42.7, "LC-ωPBE-D3(BJ)": 52.6, "ωB97M-V in C-PCM": 42.3}, "energy_without_thermal_terms_by_ωB97M-V_kJ_per_mol": -38.0, "centre": "Si3", "centre's_charge": 1.18, "centre's_neighbours": [{"atoms": "Si3–Si6", "group": "SiH₃(O), which leaves", "length_ang": 2.33, "bond_order": 0.92, "charge": 0.38}, {"atoms": "Si3–O2", "group": "O(Si)", "length_ang": 1.666, "bond_order": 0.7, "charge": -1.0, "hydrogen_bonds_accepted": 1, "angle_from_the_leaving_atom": 112}, {"atoms": "Si3–O4", "group": "O(Si)", "length_ang": 1.657, "bond_order": 0.71, "charge": -1.01, "hydrogen_bonds_accepted": 0, "angle_from_the_leaving_atom": 112}, {"atoms": "Si3–O8", "group": "O(O)(Si)", "length_ang": 2.92, "bond_order": 0.06, "charge": -0.54, "hydrogen_bonds_accepted": 2, "angle_from_the_leaving_atom": 50}, {"atoms": "Si3–H15", "group": "H", "length_ang": 1.479, "bond_order": 0.89, "charge": -0.18, "angle_from_the_leaving_atom": 115}], "other_changing_bonds": [{"atoms": "Si6–O8", "length_ang": 2.293, "bond_order": 0.17}]}], "net_reaction": {"about": "That bond's reaction with the neutral reagent, between separate molecules in the continuum with no explicit water, each at 1 mol/L but for water, which is pure. The path's own products may differ from these, as by taking up water. Against eight measured equilibria, ωB97M-V's net reactions are 28 kJ/mol (109%) too favourable for the four in which HF replaces a borate's OH, and 6 (47%) off on average for the rest.", "smiles": "OO + [SiH3]O[SiH]([SiH3])O[SiH3] >> O + [SiH3]O[SiH](O[SiH3])O[SiH3]", "free_energy_at_25_C_kJ_per_mol": {"ωB97M-V": -552.4, "PBE0-D3(BJ)": -525.6, "r²SCAN-D4": -540.8, "LC-ωPBE-D3(BJ)": -540.3, "CCSD(T)": -562.0, "ωB97M-V in C-PCM": -553.8}, "energy_without_thermal_terms_by_ωB97M-V_kJ_per_mol": -570.7}, "other_saddles_or_held_points": {"about": "These are the structures' own B3LYP-D4 energies, with no thermal terms, above the separate reactants. None is on the paths above.", "list": [{"between": ["the products' complex", "an intermediate with the bond whole"], "is_a_saddle": true, "energy_kJ_per_mol": -5.8, "changing_bonds_ang": ["Si–Si 2.43", "Si–O 2.36", "Si–O 1.83", "O–O 1.61"]}]}, "starts_in_the_search": 8166, "doubts": ["Some of these results are doubtful; see the notes after them."], "series": ["SiH–SiH₃, with SiH₃ or OSiH₃ on the centre, in which what changes is the number of OSiH₃ groups on the centre", "SiH(OSiH₃)₂–SiH₃ with each etchant"], "structures_ang": {"the separate cluster": ["Si -0.130 -2.521 0.706", "O -0.187 -1.541 -0.617", "Si -0.222 -0.019 -1.230", "Si -2.047 1.151 -0.322", "O 1.175 0.759 -0.861", "Si 2.127 1.476 0.278", "H 1.213 -2.439 1.330", "H -1.158 -2.097 1.688", "H -0.397 -3.907 0.261", "H -0.267 -0.149 -2.703", "H -3.322 0.463 -0.657", "H -2.097 2.537 -0.858", "H -1.918 1.218 1.158", "H 3.106 2.340 -0.419", "H 1.288 2.294 1.187", "H 2.836 0.436 1.060"], "held point 1": ["Si 0.295 2.983 -2.851", "O 0.562 2.505 -1.300", "Si 0.342 1.278 -0.204", "O 1.495 0.139 -0.551", "Si 2.094 -0.711 -1.833", "Si -1.841 0.470 -0.473", "O -0.079 -0.806 1.691", "O 1.324 -1.021 2.053", "O -0.121 -2.961 0.096", "O -0.794 1.052 3.445", "O -1.399 -2.416 3.356", "H -0.079 1.811 -3.684", "H -0.801 3.980 -2.885", "H 1.536 3.592 -3.383", "H 0.675 1.870 1.102", "H 0.986 -1.327 -2.601", "H 2.848 0.205 -2.725", "H 2.996 -1.756 -1.302", "H -2.604 1.373 -1.383", "H -1.840 -0.878 -1.099", "H -2.576 0.403 0.815", "H 1.773 -0.727 1.237", "H -0.569 -2.739 -0.732", "H -0.161 -2.123 0.641", "H -0.526 0.357 2.771", "H -1.198 0.549 4.166", "H -0.892 -1.830 2.720", "H -1.446 -3.275 2.912"], "intermediate 1": ["Si 1.135 3.083 -2.310", "O 0.994 1.720 -1.437", "Si 0.011 1.099 -0.082", "O -0.495 -0.242 -1.007", "Si -0.105 -0.584 -2.578", "Si 2.039 0.926 1.121", "O -2.256 0.507 1.417", "O -0.792 0.500 1.439", "O -2.403 -1.887 0.118", "O -0.304 -1.436 3.243", "O -1.118 -3.626 1.857", "H -0.178 3.761 -2.498", "H 1.689 2.760 -3.652", "H 2.055 4.057 -1.658", "H -0.936 2.250 -0.139", "H -0.839 -1.836 -2.896", "H -0.556 0.463 -3.526", "H 1.343 -0.840 -2.765", "H 2.018 0.360 2.501", "H 2.661 2.280 1.238", "H 3.007 0.096 0.345", "H -0.737 -2.885 2.396", "H -2.457 -0.385 1.028", "H -1.960 -2.558 0.690", "H 0.630 -1.389 3.498", "H -0.423 -0.710 2.573", "H -1.668 -1.434 -0.354", "H -0.355 -4.051 1.436"], "saddle 1": ["Si 2.546 2.235 -0.971", "O 0.983 1.841 -0.671", "Si 0.127 0.435 -0.351", "O -0.863 1.066 0.947", "Si -0.684 2.395 1.900", "Si 1.221 -1.023 1.307", "O 1.090 -0.779 -1.121", "O 1.008 -0.795 -2.776", "O -1.180 -2.517 -2.810", "O -3.088 -0.527 1.084", "O -2.092 -2.786 -0.159", "H 3.459 1.511 -0.050", "H 2.927 1.912 -2.369", "H 2.697 3.694 -0.756", "H -1.021 0.325 -1.286", "H -1.614 2.254 3.048", "H -1.025 3.639 1.162", "H 0.702 2.522 2.417", "H 2.548 -1.652 1.064", "H 1.382 -0.227 2.564", "H 0.285 -2.135 1.653", "H 1.850 -1.252 -2.944", "H -0.397 -1.920 -2.805", "H -1.477 -2.560 -1.875", "H -3.280 -0.719 2.015", "H -2.318 0.091 1.104", "H -1.335 -3.047 0.387", "H -2.451 -1.981 0.290"], "the products' complex": ["Si -1.503 2.355 -0.135", "O 0.116 2.239 0.124", "Si 1.362 1.161 0.259", "O 1.318 0.601 1.816", "Si 0.776 0.969 3.323", "Si -0.882 -2.124 1.318", "O 1.243 -0.042 -0.775", "O -0.453 -1.866 -0.251", "O -2.174 -1.419 -2.332", "O 3.316 -1.227 -1.954", "O -0.132 0.431 -3.089", "H -2.128 1.011 -0.183", "H -1.753 3.061 -1.414", "H -2.108 3.134 0.973", "H 2.601 1.950 0.104", "H 0.700 -0.282 4.112", "H 1.715 1.909 3.986", "H -0.567 1.597 3.257", "H -1.914 -3.190 1.313", "H 0.276 -2.569 2.136", "H -1.454 -0.904 1.945", "H -1.602 -1.657 -1.562", "H -2.199 -2.218 -2.881", "H -0.892 -0.173 -2.957", "H 2.547 -0.770 -1.509", "H 3.137 -1.138 -2.902", "H 0.250 -1.138 -0.456", "H 0.404 0.300 -2.267"], "saddle 2": ["Si 2.248 -1.676 -3.318", "O 1.680 -1.733 -1.782", "Si 0.606 -0.808 -0.844", "O 0.958 0.702 -1.442", "Si 0.459 2.264 -1.418", "Si -1.475 -1.652 -1.492", "O 0.391 1.405 2.408", "O -0.321 2.660 2.580", "O -0.312 -0.087 4.516", "O -0.822 0.257 0.656", "O -1.649 -1.608 2.513", "H 3.336 -0.673 -3.452", "H 1.168 -1.324 -4.278", "H 2.787 -3.013 -3.669", "H 1.165 -1.100 0.488", "H 1.107 2.948 -2.563", "H -1.014 2.366 -1.568", "H 0.869 2.943 -0.165", "H -1.395 -2.457 -2.746", "H -2.040 -2.544 -0.443", "H -2.458 -0.560 -1.734", "H 0.138 3.253 1.960", "H -0.928 0.431 5.055", "H -0.038 0.523 3.772", "H -1.571 0.795 0.361", "H -0.230 0.854 1.517", "H -1.252 -1.183 3.303", "H -1.407 -0.984 1.785"], "saddle 3": ["Si -0.610 2.261 1.834", "O -0.184 1.447 0.466", "Si 1.236 0.753 -0.143", "O 0.669 0.380 -1.640", "Si 1.011 -0.715 -2.826", "Si 3.942 -0.122 -1.039", "O -2.829 -0.183 0.784", "O -2.324 0.058 -0.545", "O 1.326 -0.506 0.950", "O -0.963 -1.877 1.633", "O -5.296 -1.421 0.416", "H -1.890 2.959 1.576", "H 0.439 3.256 2.175", "H -0.773 1.329 2.976", "H 2.162 1.889 -0.018", "H -0.177 -0.722 -3.715", "H 2.196 -0.320 -3.622", "H 1.206 -2.074 -2.271", "H 4.917 0.172 0.096", "H 4.322 1.029 -1.958", "H 4.720 -1.236 -1.726", "H -1.546 0.639 -0.357", "H 2.094 -1.077 0.784", "H -0.119 -1.406 1.432", "H -0.970 -1.983 2.596", "H -2.176 -0.854 1.148", "H -4.432 -0.969 0.548", "H -5.951 -0.708 0.446"], "saddle 4": ["Si 0.016 2.939 2.238", "O -0.232 1.317 2.036", "Si -1.466 0.302 1.583", "O -1.979 0.734 0.079", "Si -2.195 0.342 -1.502", "Si -0.835 -1.941 1.653", "O 0.880 -0.783 0.361", "O 1.942 -0.342 1.259", "O 1.652 -0.577 -3.518", "O 1.922 -2.323 -1.437", "O 1.070 1.249 -1.376", "H -1.123 3.535 2.978", "H 1.269 3.105 3.008", "H 0.146 3.603 0.919", "H -2.598 0.650 2.488", "H -1.961 1.542 -2.335", "H -3.601 -0.102 -1.688", "H -1.294 -0.757 -1.915", "H -1.936 -2.622 2.438", "H 0.373 -2.269 2.448", "H -0.924 -2.625 0.337", "H 1.473 0.348 1.767", "H 1.772 -1.272 -2.819", "H 2.527 -0.471 -3.918", "H 1.359 -3.109 -1.483", "H 1.525 -1.752 -0.690", "H 1.278 0.762 -2.199", "H 0.941 0.516 -0.711"], "saddle 5": ["Si 1.343 -2.380 0.964", "O 0.023 -1.384 0.897", "Si -0.940 -0.713 -0.285", "O -1.718 -1.968 -1.036", "Si -1.611 -3.031 -2.288", "Si 0.298 0.555 -1.798", "O 1.695 1.423 0.927", "O 0.528 1.777 0.129", "O -1.217 2.542 1.949", "O 1.214 4.174 -0.747", "O 0.137 0.440 3.160", "H 2.085 -2.069 2.206", "H 2.206 -2.156 -0.221", "H 0.897 -3.793 0.986", "H -1.992 0.026 0.447", "H -2.189 -2.435 -3.516", "H -0.193 -3.394 -2.536", "H -2.375 -4.248 -1.926", "H 1.778 0.530 -1.695", "H -0.329 1.849 -2.179", "H 0.101 -0.225 -3.095", "H -0.599 2.278 1.196", "H -2.101 2.290 1.647", "H 1.296 1.050 1.743", "H 1.256 4.730 0.044", "H 0.949 3.265 -0.407", "H -0.075 -0.297 2.558", "H -0.470 1.163 2.877"]}, "notes_on_the_results": {"doubts": ["For saddle 4: the surface is so flat that the vibrations don't confirm it as a saddle."]}, "run_times": ["search by a learned potential (OrbMol-v2) plus a model of solvation (28 atoms): 570 s on 32 vCPUs (Intel Xeon).", "convergence of saddles, with the descents to their ends, by B3LYP-D4 in C-PCM water, in PySCF, 7 runs (28 atoms): 581 to 1,050 s each on 8 vCPUs (AMD EPYC).", "relaxation of the lowest candidates by B3LYP-D4 in C-PCM water, in PySCF, 4 runs (17 to 28 atoms): 175 to 918 s each on 8 vCPUs (AMD EPYC).", "vibrations by B3LYP-D4 in C-PCM water, in PySCF, 9 runs (28 atoms): 468 to 948 s each on 32 vCPUs (AMD EPYC, Intel Xeon).", "def2-TZVPD single points in PySCF, in four functionals in SMD water, and in ωB97M-V also in C-PCM and a vacuum, 16 runs (3 to 28 atoms): 18 to 1,264 s each on 4 vCPUs (AMD EPYC, Intel Xeon).", "search by a learned potential (OrbMol-v2) plus a model of solvation, 4 runs (12 to 17 atoms): 128 to 329 s each on 16 vCPUs (AMD EPYC).", "relaxation of the lowest candidates by B3LYP-D4 in C-PCM water, in PySCF, 5 runs (3 to 16 atoms): 17 to 212 s each on 4 vCPUs (AMD EPYC).", "vibrations by B3LYP-D4 in C-PCM water, in PySCF, 2 runs (16 to 17 atoms): 169 to 191 s each on 16 vCPUs (AMD EPYC).", "vibrations by B3LYP-D4 in C-PCM water, in PySCF, 4 runs (3 to 12 atoms): 7 to 170 s each on 4 vCPUs (AMD EPYC).", "search by a learned potential (OrbMol-v2) plus a model of solvation, with no result as it stopped with an error: 42 s on 16 vCPUs (Intel Xeon).", "search by a learned potential (OrbMol-v2) plus a model of solvation, 2 runs (3 to 4 atoms): 10 to 60 s each on 4 vCPUs (AMD EPYC)."]}